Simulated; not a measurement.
{"formula": "Mg9Ni4In11", "space_group": "Cmmm", "property": "relaxed structure and formation energy", "method": {"name": "r²SCAN", "program": "dft", "known_error": "On alloys and other crystals with few anions or none in our tests, it missed measured formation enthalpies by 0.05 eV per atom and volumes by 1.5% on average. Its competing phases and elements may have used any of our builds. Put on one zero, their energies agreed within 0.13 meV per atom in nine of ten, but about one magnetic run in fifty ended in another state."}, "notes": ["A learned potential took the relaxation's first steps, and DFT finished it. No distortion of lower symmetry was looked for, except any that an order of spins or orbitals brings, so the crystal may be unstable against one.", "The hull is built from a list of measured and predicted phases of these elements, in the same method. Most of those were relaxed by a learned potential and then loosely by DFT, which in a few left the potential's cell as it was.", "In our tests the cohesive energies of 22 transition metals missed by 0.4 eV per atom on average, and a compound carries its elements' errors in proportion.", "The states at the Fermi level are averaged over about 0.1 eV.", "A label such as Mg1 counts that element's sites, in the structure's order.", "The formation energy is relative to hcp Mg, ferromagnetic fcc Ni and tetragonal In.", "Our list of phases has no other structure of this formula, so none was compared."], "structure": {"cell": {"a": 13.886, "b": 20.436, "c": 3.346}, "sites": [["Mg", "2a", 0, 0, 0], ["Mg", "8p", 0.1059, 0.2371, 0], ["Mg", "8p", 0.1509, 0.4263, 0], ["Ni", "8p", 0.1502, 0.1022, 0], ["In", "2c", 0.5, 0, 0.5], ["In", "4h", 0.1851, 0, 0.5], ["In", "4j", 0, 0.126, 0.5], ["In", "4j", 0, 0.342, 0.5], ["In", "8q", 0.2446, 0.3263, 0.5]], "relaxed_in": "r²SCAN", "before_relaxation": {"source": "a calculated one from the Alexandria database", "space_group": "Cmmm", "cell": {"a": 13.79, "b": 20.334, "c": 3.522}, "sites": [["Mg", "2a", 0, 0, 0], ["Mg", "8p", 0.1076, 0.2358, 0], ["Mg", "8p", 0.1477, 0.4258, 0], ["Ni", "8p", 0.1514, 0.1007, 0], ["In", "2c", 0.5, 0, 0.5], ["In", "4h", 0.1858, 0, 0.5], ["In", "4j", 0, 0.1253, 0.5], ["In", "4j", 0, 0.3385, 0.5], ["In", "8q", 0.2444, 0.328, 0.5]]}}, "values": {"formation_energy_eV_per_atom": -0.114, "energy_above_hull_meV_per_atom": 61, "cohesive_energy_eV_per_atom": 2.63, "band_gap_eV": 0.0, "states_at_fermi_level_per_eV_per_atom": 0.37, "unenhanced_sommerfeld_coefficient_mJ_per_K2_per_mol_of_atoms": 0.87, "density_g_per_cm3": 6.0, "volume_Å3_per_atom": 19.78, "magnetic_order": "none", "dimensions_of_bonding": 3, "is_polar": false, "nearest_neighbours_Å": {"Ni–In": 2.66, "Mg–Ni": 2.82, "Mg–In": 2.94}, "neighbours": {"Mg1": "4 Ni at 2.95 Å, 8 In at 3.07 Å and 2 Mg at 3.35 Å", "Mg2": "1 Ni at 2.83 Å, 3 Mg (1 at 2.94 and 2 at 3.35 Å) and 8 In at 2.96 to 3.18 Å [anticuboctahedron]", "Mg3": "1 Ni at 2.82 Å, 8 In at 2.94 to 3.20 Å and 3 Mg (1 at 3.01 and 2 at 3.35 Å) [anticuboctahedron]", "Ni": "6 In (2 at 2.66 and 4 at 2.72 Å) and 3 Mg (1 at 2.82, 1 at 2.83 and 1 at 2.95 Å)", "In1": "8 Mg at 3.08 Å and 4 In (2 at 3.23 and 2 at 3.35 Å) [cuboctahedron]", "In2 and In3": "4 Ni at 2.72 Å and 6 Mg at 3.07 to 3.20 Å", "In4": "8 Mg (4 at 3.09 and 4 at 3.19 Å) and 5 In (1 at 3.23, 2 at 3.35 and 2 at 3.41 Å)", "In5": "2 Ni at 2.66 Å (78° apart), 6 Mg (2 at 2.94, 2 at 2.96 and 2 at 3.14 Å) and 4 In (1 at 3.12, 2 at 3.35 and 1 at 3.41 Å)"}, "shortest_distances_of_other_pairs_Å": {"Ni–Ni": 3.35}, "lowest_mixture_of_other_formulas": [{"formula": "MgIn", "space_group": "P4/mmm", "share_of_atoms": 0.528, "formation_energy_eV_per_atom": -0.136, "structure_is_from": "the Materials Project"}, {"formula": "MgNiIn", "space_group": "Fddd", "share_of_atoms": 0.333, "formation_energy_eV_per_atom": -0.218, "structure_is_from": "Alexandria"}, {"formula": "Ni2In3", "space_group": "P-3m1", "share_of_atoms": 0.139, "formation_energy_eV_per_atom": -0.223, "structure_is_from": "the Materials Project"}], "energy_above_that_mixture_meV_per_atom": 61}, "notes_on_the_results": {"notes": ["No lower state came from starting with parallel or opposed spins."]}, "run_times": {"relaxation_and_ground_state": ["The learned potential PET-OMat, first guess at the structure, which DFT may not use (24 atoms): 7 s on 4 vCPUs (Intel Xeon).", "r²SCAN single point, 2 runs (24 atoms): 39 s (72 k-points, light settings) and 54 s (24 k-points, spin-polarised) on 4 vCPUs (Intel Xeon).", "r²SCAN single point, 10 runs: from 9 s to 70 s (both of those: 24 atoms, 72 k-points, spin-polarised, light settings) on 16 vCPUs, summing to 5.0 min.", "r²SCAN relaxation, 2 runs (24 atoms): 29 s (99 k-points, 6 steps) and 65 s (192 k-points, 5 steps) on 16 vCPUs (Intel Xeon).", "r²SCAN single point with band energies (24 atoms, 108 k-points, bands at 104 k-points): 43 s on 16 vCPUs (Intel Xeon).", "Together these used 2.0 vCPU-hours."]}}